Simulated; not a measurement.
{"formula": "TaAuZn2", "space_group": "P4/mmm", "property": "electric field gradients and quadrupole couplings", "method": {"name": "r²SCAN", "program": "dft", "known_error": "These runs use's own PAW data, which differ from the ground state's."}, "notes": ["The gradients are for atoms at rest. Vzz is the tensor's principal value of largest size. A coupling is the size of eQVzz/h, for the isotope's tabulated quadrupole moment Q (Stone, IAEA, INDC(NDS)-0833, 2021).", "Spin–orbit coupling is left out, which can move the gradients at and beside Ta and Au. In our tests it moved some heavy elements' by next to nothing, and Bi's in Bi₂Se₃ by over half."], "caution": "Some of these results are doubtful; see the notes after them.", "values": {"sites": {"Ta": {"Vzz_1e21_V_per_m2": 20.7, "asymmetry": 0.0, "isotope": "181Ta", "quadrupole_coupling_size_MHz": 1590, "highest_NQR_line_MHz": 341}, "Au": {"Vzz_1e21_V_per_m2": 7.58, "asymmetry": 0.0, "Vzz_axis": "along c", "isotope": "197Au", "quadrupole_coupling_size_MHz": 100, "highest_NQR_line_MHz": 50.2}, "Zn": {"Vzz_1e21_V_per_m2": -1.92, "asymmetry": 0.0, "isotope": "67Zn", "quadrupole_coupling_size_MHz": 5.66, "highest_NQR_line_MHz": 1.7}}}, "structure": {"cell": {"a": 2.875, "c": 7.595}, "sites": [["Ta", "1a", 0, 0, 0], ["Au", "1b", 0, 0, 0.5], ["Zn", "2h", 0.5, 0.5, 0.2567]], "relaxed_in": "r²SCAN", "starting_structure": "a calculated one from the Alexandria database"}, "ground_state": {"method": "r²SCAN", "program": "dft", "energy_above_hull_meV_per_atom": 74, "magnetic_order": "none"}, "notes_on_the_results": {"notes": ["By Löwdin's projections in the DFT code, Au's d orbitals hold 9.77 electrons, and dxy + dx²−y² − (dxz + dyz)/2 − dz² is 0.00, with z along the axis of Vzz. These counts move charge from anions to cations, so they compare only between sites with like neighbours, and to about 0.03 electron. A positive imbalance makes Vzz more positive, but uneven p orbitals, which aren't counted, often outweigh it.", "The gradient at Au is less sure than the known error says. Those of linear gold(I) were 11 to 38% too small, and those of square-planar gold(III) up to 1.9 mm/s off, most of all where the measured one is near zero.", "At Ta and Zn, a coarser mesh of k-points may change the gradient by up to a quarter, or by 0.04 × 10²¹ V/m² where it is small."]}, "run_times": {"this_property": ["r²SCAN single point with electric field gradients (4 atoms, 15,680 k-points): 2.9 min on 4 vCPUs (Intel Xeon).", "r²SCAN single point with electric field gradients on a coarser k-mesh as a check (4 atoms, 6,174 k-points): 45 s on 4 vCPUs (Intel Xeon).", "r²SCAN single point (4 atoms, 3,072 k-points): 17 s on 4 vCPUs (AMD EPYC).", "Together these used 16 vCPU-minutes."]}}